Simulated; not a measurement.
{"formula": "ZrTa4Nb5", "space_group": "P4/mmm", "property": "optical response and colour of a metal", "method": {"name": "r²SCAN", "program": "dft", "known_error": "In our tests on 21 metals, its reflectance near 633 nm missed the measured one by 4 percentage points in the median, but by 19 to 28 in copper, TiN and AuAl₂, and in an earlier test by 38 in VN."}, "notes": ["The spectrum is that of independent particles, without local fields or spin–orbit coupling. The free electrons' damping isn't calculated, but taken as 0.1 eV. The transitions between bands are smeared by 0.1 eV, and their lifetimes, which would smooth peaks and dips, are left out.", "A reflectance is a flat surface's at normal incidence, and the colour is that of its mirror reflection in daylight. They and ε are means over polarisations. The film is free-standing and has that mean ε, and the sunlight is AM1.5G. The sphere is far smaller than the wavelength, and a value for a range is a mean over photon energy. The dip is the lowest clear local minimum from 390 to 750 nm, and its place is only rough.", "The lowest plasmon is taken as the first energy at which ε₁ rises through zero with an ε₂ under 2, or under 5 if that zero is sharp. The strongest peak of energy loss can lie far higher. Over 8 eV ε₁ often grazes zero, so the plasmon can be many eV wide, and another zero could have counted. Its energy hasn't been tested against measurement."], "structure": {"cell": {"a": 3.315, "c": 16.828}, "sites": [["Zr", "1a", 0, 0, 0], ["Ta", "2g", 0, 0, 0.2056], ["Ta", "2g", 0, 0, 0.4028], ["Nb", "1d", 0.5, 0.5, 0.5], ["Nb", "2h", 0.5, 0.5, 0.1117], ["Nb", "2h", 0.5, 0.5, 0.3037]], "relaxed_in": "r²SCAN", "starting_structure": "a calculated one from the Alexandria database"}, "values": {"unscreened_plasma_energy_of_free_electrons_eV": 6.59, "least_unscreened_plasma_energy_over_polarisations_eV": 4.72, "polarisation_of_plasmon_and_onset": "across c", "lowest_plasmon_eV": 13.51, "interband_onset_eV": null, "reflectance_percent": {"450 nm": 48, "550 nm": 44, "633 nm": 58, "650 nm": 60}, "permittivity_at_633_nm": {"ε1": -5.9, "ε2": 11}, "dip_in_reflectance": {"wavelength_nm": 550, "reflectance_percent": 44}, "interband_ε2": {"0.5 eV": 99, "0.75 eV": 35, "1 eV": 19, "1.25 eV": 15, "1.5 eV": 12, "2 eV": 11, "3 eV": 17, "5 eV": 18}, "plasmonic_quality_−ε1/ε2_at_633_nm": 0.52, "colour_CIELAB": {"L*": 74, "a*": 8, "b*": -1, "C*": 8}, "sunlight_absorbed_by_an_opaque_piece_percent": 31, "daylight_through_a_10_nm_film_percent": 34, "width_of_hyperbolic_range_eV": 0.0, "absorption_of_a_small_sphere_in_water_um2_per_um3": {"400 to 700 nm": 17, "700 to 1350 nm": 3.7}, "mean_interband_ε2_from_800_to_2500_nm": 28}, "ground_state": {"method": "r²SCAN", "program": "dft", "energy_above_hull_meV_per_atom": 40, "magnetic_order": "none"}, "notes_on_the_results": {"notes": ["The free electrons' plasma energy is 6.59 eV (7.3 across c and 4.7 along c). The plasmon is given for light polarised across c, where the crystal conducts best. That polarisation's ε₁ first rises through zero at 2.19 eV, but with an ε₂ of 11 that is too damped to count as a plasmon. The lowest zero that is sharp, or has little loss, is the plasmon at 13.51 eV.", "Up to 8 eV, the mean ε₂ of the transitions between bands has local peaks of 17 at 2.9 eV and 22 at 4.8 eV. For light polarised across c, the ε₂ of the transitions between bands is already over 1 at 0.3 eV, the lowest energy that is looked at, so no onset is given. A clear window, in which it stays under 1 just above the plasmon, is looked for only where the plasmon lies under 5 eV.", "Between 0.5 and 5 eV, a small sphere of it in water absorbs with its most prominent peak at 4.04 eV, where its cross-section for each volume is 28 μm² per μm³ and ε is 1.6 + 13i for the polarisation that absorbs most. The sphere's plasmon needs ε₁ near −3.5 and a small ε₂.", "From 3.35 eV to 3.43 eV, ε₁ is negative for one polarisation and positive for another. But to count as hyperbolic it has to be larger in size than ε₂ in both, and no such range is 0.05 eV wide. Within that stretch it comes nearest at 3.40 eV, where ε is 0.19 + 15i across c and −0.07 + 15i along c."]}, "run_times": {"this_property": ["r²SCAN single point with independent-particle optics (10 atoms, 324 k-points, 162-point k-mesh for the optics, 174 bands, k·p interpolation between the k-points): 94 s on 4 vCPUs (AMD EPYC)."]}}